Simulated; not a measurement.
{"formula": "SrIrF6·2H2O", "space_group": "P2_1/c", "property": "band gap", "method": {"name": "HSE06, without phonons or spin–orbit coupling", "program": "The DFT code (and the DFT code for the ground state's spin–orbit coupling)", "known_error": "In our one test on a magnet of a 4d or 5d metal HSE06's gap was about 2 eV wider than the measured one, and in 44 magnetic insulators of 3d metals it missed by 0.7 eV on average."}, "notes": ["Spin–orbit coupling, which is left out, may change this gap.", "An atomic sphere holds only a third to three quarters of a 4d or 5d ion's spin.", "Coordinates of k are in the reciprocal axes of the conventional cell.", "The remaining notes are on the crystal's structure and ground state.", "The magnetic orders were compared without spin–orbit coupling, which is strong on Ir, and can change which is lowest.", "r²SCAN can choose the wrong magnetic order, or give one to a crystal that really has none."], "caution": "The crystal's structure or ground state is in some doubt; see the notes after the results.", "structure": {"cell": {"a": 6.024, "b": 9.692, "c": 11.803, "beta": 110.34}, "sites": [["Sr", "4e", 0.2362, 0.178, 0.0521], ["Ir", "4e", 0.1349, 0.5387, 0.2286], ["O", "4e", 0.192, 0.5878, 0.5888], ["O", "4e", 0.4336, 0.7023, 0.0109], ["H", "4e", 0.2128, 0.601, 0.6741], ["H", "4e", 0.2974, 0.6538, 0.5704], ["H", "4e", 0.3227, 0.6502, 0.9438], ["H", "4e", 0.5311, 0.1444, 0.4183], ["F", "4e", 0.0111, 0.1637, 0.1912], ["F", "4e", -0.0145, 0.6318, 0.0785], ["F", "4e", 0.1591, 0.5716, 0.8089], ["F", "4e", 0.2897, 0.0504, 0.8825], ["F", "4e", 0.2876, 0.0889, 0.6553], ["F", "4e", 0.4232, 0.6544, 0.2613]], "relaxed_in": "r²SCAN", "starting_structure": "a measured one from the Crystallography Open Database"}, "values": {"band_gap_eV": 2.2, "gap_type": "direct", "valence_top_at": "zone-boundary point k = (0.5, 0, 0)", "conduction_bottom_at": "zone-boundary point k = (0.5, 0, 0)", "least_direct_gap_eV": 2.2, "band_gap_with_spin_orbit_eV": null, "sizes_of_the_largest_moments_within_atomic_spheres_μB": {"Ir": 0.53}}, "ground_state": {"method": "r²SCAN", "program": "The DFT code, and the DFT code for spin–orbit coupling, in r²SCAN's locally collinear form", "energy_above_hull_meV_per_atom": 96, "band_gap_eV": 0.57, "band_gap_with_spin_orbit_eV": 0.78, "magnetic_order": "ferromagnetic", "kind_of_order_is_decided_in_this_method": false}, "notes_on_the_results": {"notes": ["Both edges belong to the minority spin.", "HSE06 with spin–orbit coupling isn't set up here for magnets. The change that the coupling makes in r²SCAN would leave a gap of 2.41 eV, but what it does to this partly filled shell there needn't hold in HSE06.", "The remaining notes are on the crystal's structure and ground state.", "Learned potentials relaxed some other structures of this formula and put them higher, and DFT didn't calculate them, so one may still be lower.", "The magnetic order is undecided, since the lowest states are too close to rank with confidence.", "Spin–orbit coupling takes the ground state's largest spin moment from 0.51 to 0.09 μB.", "The two runs' gaps are 0.81 eV with the coupling and 0.61 eV without it, and the gap that is given adds that change to the ground state's own. With the coupling, single spins ended up to 86° from their starting order and axis, so its changes include that.", "With spin–orbit coupling, Ir's spin density can point many ways within each atom, and r²SCAN has no unique form for that. The run with it takes the locally collinear form, which follows the spin's direction at each point. The gap and Ir's spin can depend strongly on that choice, and on the code. The projected form, which is the DFT code's default and takes only the spin along one axis, tends to give narrower gaps, and the multicollinear form wider ones. None is known to be the most accurate."]}, "run_times": {"this_property": ["HSE06 single point with band energies (56 atoms, 16 k-points, bands at 4 k-points, spin-polarised): 2.0 min on 32 vCPUs (AMD EPYC)."]}}